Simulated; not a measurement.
{"formula": "TaRuAu", "space_group": "I4mm", "property": "Mössbauer parameters", "of": {"nucleus": "197Au"}, "method": {"name": "r²SCAN", "program": "dft", "known_error": "Those of linear gold(I) were 11 to 38% too small, and those of square-planar gold(III) up to 1.9 mm/s off, most of all where the measured one is near zero."}, "notes": ["Spin–orbit coupling is left out, which can move the gradients at and beside Ta and Au. In our tests it moved some heavy elements' by next to nothing, and Bi's in Bi₂Se₃ by over half.", "The line was fitted to shifts from −1.47 to +2.45 mm/s, so one outside that range may be further off."], "caution": "The crystal's structure or ground state is in some doubt; see the notes after the results.", "values": {"sites": {"Au": {"isomer_shift_mm_per_s": null, "quadrupole_splitting_mm_per_s": -2.22, "Vzz_1e21_V_per_m2": -20.9, "asymmetry": 0, "Vzz_axis": "along c (along its bonds to Ru and Ta)"}}}, "structure": {"cell": {"a": 3.31, "c": 8.94}, "sites": [["Ta", "2a", 0, 0, 0], ["Ru", "2a", 0, 0, 0.3632], ["Au", "2a", 0, 0, 0.6781]], "relaxed_in": "r²SCAN", "starting_structure": "a calculated one from the Alexandria database"}, "ground_state": {"method": "r²SCAN", "program": "dft", "energy_above_hull_meV_per_atom": 68, "magnetic_order": "none"}, "notes_on_the_results": {"notes": ["The parameters are for atoms at rest. Velocities are for the γ ray of 77.3 keV. The splitting has the sign of eQVzz, for the ground level's tabulated quadrupole moment Q of +547 mb (Stone, IAEA, INDC(NDS)-0833, 2021).", "At Au the isomer shift comes out as +3.77 mm/s.", "By Löwdin's projections in the DFT code, Au's d orbitals hold 9.53 electrons, and dxy + dx²−y² − (dxz + dyz)/2 − dz² is +0.05, with z along the axis of Vzz. These counts move charge from anions to cations, so they compare only between sites with like neighbours, and to about 0.03 electron. A positive imbalance makes Vzz more positive, but uneven p orbitals, which aren't counted, often outweigh it.", "The isomer shift is against a source in Pt, from the density at the nucleus by a straight line that is fitted to the measured shifts of 12 sites. It misses those by nearly a fifth of their range, so the shift isn't given as a value.", "The remaining notes are on the crystal's structure and ground state.", "The ground state's bands, in r²SCAN, touch or overlap only slightly, and that functional can close a real gap."]}, "run_times": {"this_property": ["r²SCAN single point with electric field gradients (3 atoms, 21,952 k-points): 2.3 min on 4 vCPUs (Intel Xeon).", "r²SCAN single point with electric field gradients on a coarser k-mesh as a check (3 atoms, 7,776 k-points): 42 s on 4 vCPUs (Intel Xeon).", "r²SCAN single point (3 atoms, 4,608 k-points): 23 s on 4 vCPUs (AMD EPYC).", "Together these used 14 vCPU-minutes."]}}